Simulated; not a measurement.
{"formula": "KSn", "space_group": "I4_1/acd", "property": "spin–orbit splittings at the band edges", "method": {"name": "r²SCAN with spin–orbit coupling", "program": "dft", "known_error": "In our tests on 11 semiconductors with no atom heavier than tellurium, r²SCAN's split-off energies were typically 5% under the measured ones (in Carrier and Wei, arXiv:cond-mat/0403409), while its gaps are usually too narrow, and its spin splittings have had only one test against measurement (Sakano et al., arXiv:1205.3005)."}, "notes": ["The bands, and so the gap, were made self-consistent with spin–orbit coupling, with no atom moved.", "The crystal has an inversion, which with time reversal keeps every level twofold, so no band's spins are split.", "Coordinates of k are in the reciprocal axes of the conventional cell."], "structure": {"origin_choice": 2, "cell": {"a": 11.439, "c": 18.75}, "sites": [["K", "16e", 0.1367, 0, 0.25], ["K", "16f", 0.123, 0.373, 0.125], ["Sn", "32g", 0.0656, 0.1381, 0.4307]], "relaxed_in": "r²SCAN", "starting_structure": "a measured one from the Crystallography Open Database"}, "values": {"r²SCAN_gap_without_the_coupling_eV": 1.09, "r²SCAN_gap_with_the_coupling_eV": 1.08, "valence_top_at": "Γ", "conduction_bottom_at": "near k = (0.46, 0.46, 0)", "valence_spin_splitting_meV": 0, "valence_spin_splitting_coefficient_α_eV_Å": 0, "conduction_spin_splitting_meV": 0, "conduction_spin_splitting_coefficient_α_eV_Å": 0}, "ground_state": {"method": "r²SCAN", "program": "dft", "energy_above_hull_meV_per_atom": 0, "magnetic_order": "none"}, "notes_on_the_results": {"notes": ["Without the coupling, neither edge is a threefold level that lies clear of the other bands, so no split-off energy is given.", "The remaining notes are on the crystal's structure and ground state.", "At its size, the gap in r²SCAN is typically 20 to 40% too narrow, by our tests, and can be under half the real one."]}, "run_times": {"this_property": ["r²SCAN+SOC single point with band energies (32 atoms, 2×2×2 k-mesh, with a search for the band edges over many further k-points): 35 s on 16 vCPUs (AMD EPYC)."]}}